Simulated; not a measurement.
{"formula": "Ta2O5", "space_group": "C2/m", "property": "Seebeck coefficient against doping and temperature", "of": {"carriers": "electrons"}, "method": {"name": "Boltzmann equation at a constant relaxation time, on r²SCAN's bands with spin–orbit coupling", "program": "The DFT code and BoltzTraP2 26.3.1"}, "notes": ["BoltzTraP2 interpolated the bands from 473 k-points that symmetry leaves distinct, and misses further points near the edges by about 1 meV.", "Each mass is that of one parabolic band with as many electrons and the same conductivity or Seebeck coefficient.", "The values without an axis are for grains of all orientations side by side. In so low a symmetry the axes are the conductivity's principal ones, which are found anew at each doping and temperature.", "While one sign of carrier conducts, the coefficient depends on how the relaxation time changes with energy, and not on its length. The second set of values has scattering in proportion to the density of states, which in doped crystals missed measurements by more, nearly always falling short, and sometimes had the wrong sign.", "Doping only moves the Fermi level in the static crystal's bands, which is crude at 10²¹ per cm³. Phonon drag and polarons are left out, and whether the crystal can be so doped or so heated isn't calculated.", "The remaining notes are on the crystal's structure and ground state.", "The gap in r²SCAN is typically 20 to 30% too narrow, by our tests."], "caution": "Some of these results are doubtful; see the notes after them.", "values": {"net_doping_per_cm3": [1e+18, 1e+19, 1e+20, 1e+21], "seebeck_coefficient_microvolt_per_K": {"300 K": [-459, -266, -112, -51], "600 K": [-585, -389, -214, -97], "900 K": [-668, -471, -283, -132]}, "seebeck_coefficient_with_scattering_by_density_of_states_microvolt_per_K": {"300 K": [-400, -209, -50, -24], "600 K": [-492, -295, -114, -39], "900 K": [-559, -362, -174, -61]}, "seebeck_coefficient_by_axis_microvolt_per_K": {"best conducting": {"300 K": [-463, -270, -121, -58], "600 K": [-602, -407, -232, -106], "900 K": [-688, -491, -302, -140]}, "second": {"300 K": [-453, -259, -96, -12], "600 K": [-547, -350, -167, -49], "900 K": [-612, -415, -226, -91]}, "third": {"300 K": [-457, -264, -119, -63], "600 K": [-606, -410, -239, -101], "900 K": [-685, -488, -298, -121]}}, "conductivity_over_relaxation_time_1e18_per_ohm_m_s": {"300 K": [0.055, 0.54, 5.1, 37], "600 K": [0.049, 0.48, 4.6, 36], "900 K": [0.043, 0.42, 4.1, 35]}, "conductivity_over_relaxation_time_by_axis_1e18_per_ohm_m_s": {"best conducting": {"300 K": [0.095, 0.94, 9.2, 87], "600 K": [0.091, 0.91, 9.0, 85], "900 K": [0.088, 0.87, 8.7, 82]}, "second": {"300 K": [0.061, 0.61, 5.4, 17], "600 K": [0.047, 0.46, 4.0, 16], "900 K": [0.033, 0.32, 2.9, 15]}, "third": {"300 K": [0.0082, 0.081, 0.75, 8.3], "600 K": [0.0078, 0.078, 0.77, 7.9], "900 K": [0.0075, 0.075, 0.75, 7.1]}}, "fermi_level_above_the_conduction_band_bottom_eV": {"300 K": [-0.07, -0.01, 0.09, 0.28], "600 K": [-0.21, -0.09, 0.05, 0.27], "900 K": [-0.38, -0.2, -0.01, 0.24]}, "conductivity_mass_in_electron_masses": {"300 K": [0.51, 0.52, 0.55, 0.75], "600 K": [0.58, 0.58, 0.61, 0.77], "900 K": [0.66, 0.66, 0.69, 0.81]}, "seebeck_mass_in_electron_masses": {"300 K": [0.76, 0.77, 0.89, 1.7], "600 K": [1.0, 1.0, 1.2, 1.7], "900 K": [1.3, 1.3, 1.4, 1.7]}, "highest_power_factor_over_relaxation_time_1e10_W_per_m_K2_s": {"300 K": 11, "600 K": 35, "900 K": 60}, "doping_at_that_power_factor_per_cm3": {"300 K": 5e+20, "600 K": 9e+20, "900 K": 1e+21}, "seebeck_coefficient_at_that_power_factor_microvolt_per_K": {"300 K": -71, "600 K": -104, "900 K": -132}, "with_a_coefficient_of_at_least_100_microvolt_per_K": {"highest_power_factor_over_relaxation_time_1e10_W_per_m_K2_s": {"300 K": 6.9}, "doping_at_that_power_factor_per_cm3": {"300 K": 1e+20}, "seebeck_coefficient_at_that_power_factor_microvolt_per_K": {"300 K": -101}}, "gap_of_these_bands_eV": 2.81}, "structure": {"cell": {"a": 12.996, "b": 3.836, "c": 3.879, "beta": 90.36}, "sites": [["Ta", "4i", 0.1459, 0, 0.0296], ["O", "2a", 0, 0, 0], ["O", "4i", 0.1491, 0, 0.5081], ["O", "4i", 0.3148, 0, 0.9983]], "relaxed_in": "r²SCAN", "starting_structure": "a calculated one from the Open Quantum Materials Database"}, "ground_state": {"method": "r²SCAN", "program": "dft", "energy_above_hull_meV_per_atom": 14, "magnetic_order": "none"}, "notes_on_the_results": {"notes": ["The bands have a gap of 2.81 eV, against a gap of 2.84 eV without spin–orbit coupling.", "Within 0.3 eV of their bottom, the conduction bands have minima at the zone-boundary point k = (1, 0, 0) (one valley) and at a point near k = (1, 0.25, 0) (2 valleys, 0.16 eV higher). Here k is in the reciprocal axes of the conventional cell. Valleys with a barrier of under 15 meV between them count as one.", "The highest power factor is sought among the dopings of 10¹⁷ to 10²¹ per cm³ that give the coefficient the carriers' own sign, and leave the Fermi level within 0.5 eV of the gap. At 900 K it is still rising at one of those limits. At 300 K its coefficient is under 100 μV/K in size, so the carriers' own conduction of heat would leave a poor thermoelectric.", "The remaining notes are on the crystal's structure and ground state.", "The crystal lies 14 meV per atom above another structure of this formula, one built by analogy with a form of Nb₂O₅, in space group C2/c."], "on_the_method": {"known_error": "In our only tests with gaps over 1 eV in r²SCAN, on three oxides and TiCoSb, whose gaps reach 2.2 eV, it fell short of all 14 measured coefficients, typically by a third."}}, "run_times": {"this_property": ["r²SCAN+SOC single point with band energies, 3 runs (7 atoms, 100 k-points): from 9 s (bands at 116 k-points) to 16 s (bands at 259 k-points) on 16 vCPUs (AMD EPYC), summing to 34 s.", "BoltzTraP2, band interpolation and Boltzmann transport (7 atoms, 8 bands, 473 irreducible k-points): 8 s on 4 vCPUs (Intel Xeon).", "BoltzTraP2, band interpolation and search for valleys (7 atoms, 8 bands, 473 irreducible k-points): 5 s on 4 vCPUs (Intel Xeon).", "Together these used 9.9 vCPU-minutes."]}}